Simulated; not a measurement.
{"formula": "Cs2Hg6S7", "space_group": "P4_2nm", "property": "the gap in a hybrid whose exact exchange follows the crystal's screening at every distance", "method": {"name": "a range-separated dielectric-dependent hybrid, starting from the crystal as relaxed in r²SCAN+rVV10", "program": "dft", "run_in": "DD-RSH-CAM with spin–orbit coupling", "in_general": "DD-RSH-CAM (Chen et al., 2018, Phys. Rev. Materials 2, 073803) has full exact exchange at short range, and at long range a share 1/ε∞, by r²SCAN. Elements beyond Ni bring spin–orbit coupling, except beside some lanthanides. Zero-point motion is omitted. On 37 semiconductors without O or Cu, at measured cells, its mean error was 0.16 eV, and plain HSE06's 0.22. Many oxides' gaps are 0.5 to 1 eV too wide. The DFT code gives the permittivity, the screening and the levels. Our own scripts fit the range, and find the band edges, taking levels between the k-mesh's points from a like hybrid of shorter range."}, "structure": {"cell": {"a": 14.006, "c": 4.173}, "sites": [["Cs", "4c", 0.1694, 0.1694, 0], ["Hg", "4c", 0.4014, 0.4014, 0.1083], ["Hg", "8d", 0.0749, 0.652, 0.0085], ["S", "2a", 0, 0, 0.284], ["S", "4c", 0.3163, 0.3163, 0.5061], ["S", "8d", 0.0205, 0.3062, 0.5077]], "relaxed_in": "r²SCAN+rVV10", "starting_structure": "a measured one from the Crystallography Open Database"}, "values": {"band_gap_by_DD-RSH-CAM_in_eV": 1.95, "excess_of_the_least_direct_gap_over_the_band_gap_by_DD-RSH-CAM_in_eV": 0, "electronic_permittivity_by_r²SCAN": 6.6, "inverse_range_of_the_screening_in_Å⁻¹": 1.21}, "notes_on_the_results": {"notes": ["The DFT code calculated the crystal as relaxed in r²SCAN+rVV10, with no atom moved, and made its orbitals self-consistent in the dielectric-dependent hybrid DD-RSH-CAM. Here its share of exact exchange falls from 100% at short range to 15.2% at long range, and the rest is PBE's. The share is half way down when two electrons are 0.39 Å apart.", "The share at long range is the inverse of the electronic permittivity, which by perturbation theory in r²SCAN is 6.60, the mean of the principal values 6.37, 6.37 and 7.05.", "The inverse range, μ = 1.21 Å⁻¹, is fitted to the screening, as calculated at 1914 wavevectors in the random-phase approximation on r²SCAN's bands.", "Band gap in DD-RSH-CAM, with spin–orbit coupling: 1.95 eV, direct, at Γ. Without the coupling the band gap is 1.96 eV. The change that the coupling makes was found on a coarser k-mesh."]}, "run_times": {"this_calculation": ["r²SCAN DFPT permittivity and Born charges with their ground state (30 atoms, 32 k-points, 108-point k-mesh for the density and further k-points of its own for the field's response): 16 min on 16 vCPUs (Intel Xeon).", "RPA@r²SCAN dielectric matrix at one q-point with its ground state (30 atoms, 2 k-points, 3,415 empty bands, 100 eV screening cutoff): 11 min on 16 vCPUs (Intel Xeon).", "DD-RSH-CAM single point (30 atoms, 12 k-points): 2.0 min on 32 vCPUs (AMD EPYC).", "DD-RSH-CAM single point (30 atoms, 4 k-points): 2.9 min on 16 vCPUs (Intel Xeon).", "DD-RSH-CAM's screened stand-in single point with band energies (30 atoms, 12 k-points, bands at 1 k-point): 4.7 min on 32 vCPUs (Intel Xeon).", "DD-RSH-CAM's screened stand-in single point with band energies (30 atoms, 4 k-points, bands at 2 k-points): 3.3 min on 16 vCPUs (AMD EPYC).", "r²SCAN+SOC single point with band energies (30 atoms, 16 k-points, with a search for the band edges over many further k-points): 79 s on 16 vCPUs (Intel Xeon).", "DD-RSH-CAM+SOC single point (30 atoms, 4 k-points): 11 min on 32 vCPUs (Intel Xeon).", "DD-RSH-CAM's screened stand-in+SOC single point with band energies (30 atoms, 4 k-points, bands at 1 k-point): 32 min on 16 vCPUs (AMD EPYC).", "Together these used 27 vCPU-hours."]}}